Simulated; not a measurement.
{"formula": "C14H15NOS", "space_group": "Pc", "property": "electric field gradients and quadrupole couplings", "method": {"name": "r²SCAN+rVV10", "program": "dft", "known_error": "In our tests on 74 crystals, 83 quadrupole couplings of various elements lay typically 10% from the measured ones, and within 25% four times in five, though small ones can be far off."}, "notes": ["The gradients are for atoms at rest. Vzz is the tensor's principal value of largest size. A coupling is the size of eQVzz/h, for the isotope's tabulated quadrupole moment Q (Stone, IAEA, INDC(NDS)-0833, 2021). A site's number counts its element's sites in the structure's order.", "Our tests had no ²H, and no ¹⁴N in a molecule. Where water or a CH₃, NH₃ or NH₄ group turns, a measured coupling is an average, and can be far smaller.", "The remaining notes are on the crystal's structure and ground state.", "In a crystal of molecules, the gap in r²SCAN+rVV10 was typically 35 to 45% narrower than by G₀W₀ in our tests."], "caution": "Some of these results are doubtful; see the notes after them.", "structure": {"cell": {"a": 12.583, "b": 5.703, "c": 8.365, "beta": 90.42}, "sites": [["C", "2a", 0, 0.028, 0], ["C", "2a", 0.0378, 0.3488, 0.6521], ["C", "2a", 0.0693, 0.125, 0.6039], ["C", "2a", 0.103, 0.486, 0.7486], ["C", "2a", 0.1692, 0.0461, 0.6534], ["C", "2a", 0.2022, 0.4035, 0.7993], ["C", "2a", 0.2352, 0.182, 0.7496], ["C", "2a", 0.4813, 0.2572, 0.1112], ["C", "2a", 0.52, 0.0857, 0.0073], ["C", "2a", 0.5481, 0.4357, 0.1658], ["C", "2a", 0.6244, 0.095, 0.9563], ["C", "2a", 0.6528, 0.4434, 0.1144], ["C", "2a", 0.6918, 0.2744, 0.0092], ["C", "2a", 0.8915, 0.0855, 0.0704], ["H", "2a", 0.0426, 0.1904, 0.9746], ["H", "2a", 0.0766, 0.3423, 0.2872], ["H", "2a", 0.1968, 0.1241, 0.1142], ["H", "2a", 0.2333, 0.3228, 0.4475], ["H", "2a", 0.313, 0.1167, 0.7847], ["H", "2a", 0.3117, 0.4476, 0.9751], ["H", "2a", 0.356, 0.3373, 0.2462], ["H", "2a", 0.4671, 0.0531, 0.4674], ["H", "2a", 0.5183, 0.4311, 0.7468], ["H", "2a", 0.6539, 0.0366, 0.374], ["H", "2a", 0.7047, 0.4166, 0.6554], ["H", "2a", 0.8423, 0.0712, 0.5816], ["H", "2a", 0.8983, 0.1665, 0.1885], ["H", "2a", 0.9609, 0.4165, 0.6144], ["H", "2a", 0.9864, 0.0562, 0.3842], ["O", "2a", 0.3771, 0.2445, 0.1498], ["N", "2a", 0.2716, 0.4561, 0.3916], ["S", "2a", 0.8235, 0.2914, 0.9365]], "relaxed_in": "r²SCAN+rVV10", "starting_structure": "a measured one from the Crystallography Open Database"}, "values": {"sites": {"C1": {"Vzz_1e21_V_per_m2": -0.94, "asymmetry": 0.94}, "C2": {"Vzz_1e21_V_per_m2": 3.05, "asymmetry": 0.04}, "C3": {"Vzz_1e21_V_per_m2": 2.42, "asymmetry": 0.38}, "C4": {"Vzz_1e21_V_per_m2": 2.14, "asymmetry": 0.29}, "C5": {"Vzz_1e21_V_per_m2": 3.01, "asymmetry": 0.06}, "C6": {"Vzz_1e21_V_per_m2": -2.91, "asymmetry": 0.51}, "C7": {"Vzz_1e21_V_per_m2": 2.19, "asymmetry": 0.23}, "C8": {"Vzz_1e21_V_per_m2": -3.63, "asymmetry": 0.05}, "C9": {"Vzz_1e21_V_per_m2": 2.05, "asymmetry": 0.35}, "C10": {"Vzz_1e21_V_per_m2": 1.98, "asymmetry": 0.26}, "C11": {"Vzz_1e21_V_per_m2": 3.11, "asymmetry": 0.08}, "C12": {"Vzz_1e21_V_per_m2": 3.15, "asymmetry": 0.05}, "C13": {"Vzz_1e21_V_per_m2": -2.14, "asymmetry": 0.28}, "C14": {"Vzz_1e21_V_per_m2": 2.51, "asymmetry": 0.3}, "H1": {"Vzz_1e21_V_per_m2": 2.7, "asymmetry": 0.04, "isotope": "2H", "quadrupole_coupling_size_MHz": 0.187, "highest_NQR_line_MHz": 0.142}, "H2": {"Vzz_1e21_V_per_m2": 2.9, "asymmetry": 0.08, "isotope": "2H", "quadrupole_coupling_size_MHz": 0.2, "highest_NQR_line_MHz": 0.154}, "H3": {"Vzz_1e21_V_per_m2": 2.89, "asymmetry": 0.05, "isotope": "2H", "quadrupole_coupling_size_MHz": 0.199, "highest_NQR_line_MHz": 0.152}, "H4": {"Vzz_1e21_V_per_m2": 3.5, "asymmetry": 0.14, "isotope": "2H", "quadrupole_coupling_size_MHz": 0.242, "highest_NQR_line_MHz": 0.189}, "H5": {"Vzz_1e21_V_per_m2": 2.87, "asymmetry": 0.07, "isotope": "2H", "quadrupole_coupling_size_MHz": 0.198, "highest_NQR_line_MHz": 0.152}, "H6": {"Vzz_1e21_V_per_m2": 3.31, "asymmetry": 0.15, "isotope": "2H", "quadrupole_coupling_size_MHz": 0.229, "highest_NQR_line_MHz": 0.18}, "H7": {"Vzz_1e21_V_per_m2": 2.64, "asymmetry": 0.13, "isotope": "2H", "quadrupole_coupling_size_MHz": 0.182, "highest_NQR_line_MHz": 0.143}, "H8": {"Vzz_1e21_V_per_m2": 2.9, "asymmetry": 0.07, "isotope": "2H", "quadrupole_coupling_size_MHz": 0.2, "highest_NQR_line_MHz": 0.154}, "H9": {"Vzz_1e21_V_per_m2": 2.85, "asymmetry": 0.08, "isotope": "2H", "quadrupole_coupling_size_MHz": 0.197, "highest_NQR_line_MHz": 0.152}, "H10": {"Vzz_1e21_V_per_m2": 2.83, "asymmetry": 0.06, "isotope": "2H", "quadrupole_coupling_size_MHz": 0.196, "highest_NQR_line_MHz": 0.15}, "H11": {"Vzz_1e21_V_per_m2": 2.84, "asymmetry": 0.05, "isotope": "2H", "quadrupole_coupling_size_MHz": 0.196, "highest_NQR_line_MHz": 0.15}, "H12": {"Vzz_1e21_V_per_m2": 2.74, "asymmetry": 0.03, "isotope": "2H", "quadrupole_coupling_size_MHz": 0.189, "highest_NQR_line_MHz": 0.144}, "H13": {"Vzz_1e21_V_per_m2": 2.75, "asymmetry": 0.03, "isotope": "2H", "quadrupole_coupling_size_MHz": 0.19, "highest_NQR_line_MHz": 0.144}, "H14": {"Vzz_1e21_V_per_m2": 2.77, "asymmetry": 0.07, "isotope": "2H", "quadrupole_coupling_size_MHz": 0.191, "highest_NQR_line_MHz": 0.147}, "H15": {"Vzz_1e21_V_per_m2": 2.77, "asymmetry": 0.04, "isotope": "2H", "quadrupole_coupling_size_MHz": 0.192, "highest_NQR_line_MHz": 0.146}, "O": {"Vzz_1e21_V_per_m2": 14.9, "asymmetry": 0.62, "isotope": "17O", "quadrupole_coupling_size_MHz": 9.2, "highest_NQR_line_MHz": 2.59}, "N": {"Vzz_1e21_V_per_m2": -7.56, "asymmetry": 0.31, "Vzz_axis": "at 70° to the line to its nearest atom, an H", "isotope": "14N", "quadrupole_coupling_size_MHz": 3.74, "highest_NQR_line_MHz": 3.09}, "S": {"Vzz_1e21_V_per_m2": -27.1, "asymmetry": 0.58, "isotope": "33S", "quadrupole_coupling_size_MHz": 45.4, "highest_NQR_line_MHz": 24.0}}}, "ground_state": {"method": "r²SCAN+rVV10", "program": "dft", "energy_above_hull_meV_per_atom": 151, "magnetic_order": "none"}, "notes_on_the_results": {"notes": ["By Löwdin's projections, N's p orbital along the axis of Vzz holds 1.67 electrons, and the two across it 1.27 each on average. These counts move charge from anions to cations, so they compare only between sites with like neighbours, and to about 0.03 electron. In our tests such counts followed large changes of a gradient, but not always those of about 10%.", "Where the asymmetry is near 1, Vzz's sign and axis say little.", "The remaining notes are on the crystal's structure and ground state.", "Its volume ends 5% smaller than in the measured structure from which it began. The calculation leaves out thermal and zero-point expansion."]}, "run_times": {"this_property": ["r²SCAN+rVV10 single point with electric field gradients (64 atoms, 80 k-points): 27 s on 16 vCPUs (AMD EPYC).", "r²SCAN+rVV10 single point (64 atoms, 80 k-points): 41 s on 16 vCPUs (AMD EPYC).", "Together these used 18 vCPU-minutes."]}}